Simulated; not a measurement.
{"formula": "NbCoP2", "space_group": "Pnma", "property": "electric field gradients and quadrupole couplings", "method": {"name": "r²SCAN", "program": "dft", "known_error": "In our tests on 74 crystals, 83 quadrupole couplings of various elements lay typically 10% from the measured ones, and within 25% four times in five, though small ones can be far off."}, "notes": ["The gradients are for atoms at rest. Vzz is the tensor's principal value of largest size. A coupling is the size of eQVzz/h, for the isotope's tabulated quadrupole moment Q (Stone, IAEA, INDC(NDS)-0833, 2021). A site's number counts its element's sites in the structure's order.", "The remaining notes are on the crystal's structure and ground state.", "r²SCAN puts the magnetic metals Cr, Fe and Co too low in energy beside many of their compounds, so one that has been made can seem unstable, most of all where that element is among its competing phases."], "caution": "Some of these results are doubtful; see the notes after them.", "values": {"sites": {"Nb": {"Vzz_1e21_V_per_m2": -2.62, "asymmetry": 0.84, "Vzz_axis": "at 84° to its shortest bond (to P)", "isotope": "93Nb", "quadrupole_coupling_size_MHz": 20.3, "highest_NQR_line_MHz": 3.18}, "Co": {"Vzz_1e21_V_per_m2": -1.42, "asymmetry": 0.16, "isotope": "59Co", "quadrupole_coupling_size_MHz": 14.4, "highest_NQR_line_MHz": 3.08}, "P1": {"Vzz_1e21_V_per_m2": 2.89, "asymmetry": 0.93}, "P2": {"Vzz_1e21_V_per_m2": -5.05, "asymmetry": 1.0}}}, "structure": {"cell": {"a": 5.338, "b": 3.33, "c": 12.135}, "sites": [["Nb", "4c", 0.008, 0.25, 0.1719], ["Co", "4c", 0.0086, 0.25, 0.4146], ["P", "4c", 0.1367, 0.25, 0.6864], ["P", "4c", 0.2042, 0.25, 0.9629]], "relaxed_in": "r²SCAN", "starting_structure": "a calculated one from the Open Quantum Materials Database"}, "ground_state": {"method": "r²SCAN", "program": "dft", "energy_above_hull_meV_per_atom": 30, "magnetic_order": "none"}, "notes_on_the_results": {"notes": ["By Löwdin's projections, Nb's d orbitals hold 4.45 electrons, and dxy + dx²−y² − (dxz + dyz)/2 − dz² is −0.10, with z along the axis of Vzz. These counts move charge from anions to cations, so they compare only between sites with like neighbours, and to about 0.03 electron. A positive imbalance makes Vzz more positive, but uneven p orbitals, which aren't counted, often outweigh it.", "At Co, P1 and P2, a coarser mesh of k-points may change the gradient by up to a quarter, or by 0.04 × 10²¹ V/m² where it is small.", "Where the asymmetry is near 1, Vzz's sign and axis say little."]}, "run_times": {"this_property": ["r²SCAN single point with electric field gradients, 2 runs (16 atoms): 10 s (396 k-points) and 19 s (864 k-points) on 16 vCPUs (AMD EPYC).", "r²SCAN single point (16 atoms, 396 k-points): 16 s on 16 vCPUs (AMD EPYC).", "Together these used 12 vCPU-minutes."]}}